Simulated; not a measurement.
{"formula": "MgIn2SnO6", "space_group": "R3", "property": "phonon spectrum", "method": {"name": "harmonic phonons by finite displacements in r²SCAN", "program": "The DFT code for the forces and phonopy 4.13 for the interpolation, with our own scripts for the force constants and sums", "known_error": "In our tests of r²SCAN on insulators without moments, the highest optical frequency at Γ, without any longitudinal shift, was typically 1.3% from the measured one (91 crystals) and the entropy at 298 K 1.2% (62), with nine in ten within about 6 and 4%, but one soft polar mode was 30% too low."}, "notes": ["The force constants are from frozen waves at 4 distinct wavevectors, on a superlattice that is at least 10 Å across.", "The LO–TO splitting is from Born charges and ε∞ found by perturbation theory with r²SCAN.", "The optical frequencies at Γ are without the shift of the longitudinal modes.", "The sums over the modes are given whether or not the crystal survives to each temperature, and leave out anharmonicity and thermal expansion.", "An instability between the calculated wavevectors could be missed, as could a weak one to a uniform strain.", "The Debye temperature is that of a Debye spectrum with the same mean frequency, and can lie far from the usual one, which rests on the sound waves.", "The dispersion's lines are in the reciprocal axes of the conventional cell, and run from Γ up to the wave that doubles the primitive cell. A point with * is interpolated, which is least sure for the lowest branches, and can make a real mode imaginary. At ζ = 0 the longitudinal modes have their shift for that direction.", "Wavevectors q are in the reciprocal axes of the conventional cell.", "The values leave out spin–orbit coupling.", "The remaining notes are on the crystal's structure and ground state.", "The gap in r²SCAN is typically 20 to 30% too narrow, by our tests."], "values": {"has_imaginary_modes": false, "highest_frequency_cm-1": 659, "optical_frequencies_at_gamma_cm-1": [139, 176, 176, 199, 217, 217, 275, 275, 291, 305, 305, 322, 326, 326, 396, 406, 406, 458, 458, 472, 508, 508, 523, 581, 609, 609, 636], "highest_longitudinal_frequency_at_gamma_cm-1": 659, "frequencies_at_zone_boundary_cm-1": {"q = (1/2, 0, 1/2)": [95, 103, 109, 126, 136, 153, 207, 211, 233, 258, 281, 290, 296, 313, 323, 342, 375, 388, 420, 442, 447, 476, 485, 501, 522, 558, 602, 612, 634, 650], "q = (0, 1/2, 1)": [96, 110, 122, 130, 134, 172, 181, 203, 204, 273, 279, 290, 298, 329, 344, 353, 355, 374, 411, 443, 470, 476, 504, 515, 544, 560, 577, 599, 627, 649], "q = (0, 0, 3/2)": [98, 98, 122, 128, 128, 141, 202, 231, 231, 284, 286, 286, 315, 315, 333, 333, 378, 407, 417, 417, 446, 446, 518, 545, 545, 576, 583, 583, 617, 656]}, "dispersion_cm-1": {"(ζ, 0, 0)": {"ζ = 0": [0, 0, 0, 139, 176, 176, 199, 217, 220, 275, 276, 291, 305, 310, 322, 326, 348, 396, 406, 421, 458, 472, 505, 508, 523, 581, 593, 609, 636, 659], "ζ = 3/4*": [86, 93, 119, 134, 144, 153, 198, 210, 226, 273, 285, 293, 308, 318, 327, 339, 369, 386, 419, 435, 457, 476, 502, 513, 532, 564, 591, 600, 627, 652], "ζ = 3/2": [96, 110, 122, 130, 134, 172, 181, 203, 204, 273, 279, 290, 298, 329, 344, 353, 355, 374, 411, 443, 470, 476, 504, 515, 544, 560, 577, 599, 627, 649]}, "(ζ, ζ, 0)": {"ζ = 0": [0, 0, 0, 139, 176, 176, 199, 217, 220, 275, 276, 291, 305, 310, 322, 326, 348, 396, 406, 421, 458, 472, 505, 508, 523, 581, 593, 609, 636, 659], "ζ = 1/3*": [99, 109, 114, 125, 130, 153, 190, 203, 233, 269, 280, 293, 298, 314, 328, 349, 371, 383, 419, 437, 464, 472, 497, 503, 527, 559, 597, 606, 630, 650], "ζ = 1/2": [96, 110, 122, 130, 134, 172, 181, 203, 204, 273, 279, 290, 298, 329, 344, 353, 355, 374, 411, 443, 470, 476, 504, 515, 544, 560, 577, 599, 627, 649]}, "(0, 0, ζ)": {"ζ = 0": [0, 0, 0, 139, 176, 176, 209, 217, 217, 275, 275, 305, 305, 321, 326, 326, 387, 396, 406, 406, 458, 458, 508, 508, 509, 580, 609, 609, 614, 655], "ζ = 3/4*": [60, 61, 99, 134, 153, 158, 201, 222, 225, 273, 293, 303, 304, 311, 322, 337, 381, 404, 409, 411, 454, 457, 514, 518, 524, 578, 599, 601, 616, 656], "ζ = 3/2": [98, 98, 122, 128, 128, 141, 202, 231, 231, 284, 286, 286, 315, 315, 333, 333, 378, 407, 417, 417, 446, 446, 518, 545, 545, 576, 583, 583, 617, 656]}}, "density_of_states": {"bin_width_cm-1": 40, "percent_of_modes": [0, 1, 8, 9, 4, 7, 4, 12, 8, 6, 6, 7, 7, 4, 7, 6, 3]}, "mean_frequency_cm-1": 353, "mean_frequency_by_element_cm-1": {"Mg": 309, "In": 174, "Sn": 214, "O": 444}, "debye_temperature_of_the_mean_frequency_K": 678, "widest_gap_cm-1": 24, "branch_groups": [{"branches": 9, "range_cm-1": [0, 234], "kinetic_energy_percent": {"In": 57, "Sn": 26, "O": 12}}, {"branches": 16, "range_cm-1": [258, 546], "kinetic_energy_percent": {"O": 76, "Mg": 16}}, {"branches": 4, "range_cm-1": [558, 636], "kinetic_energy_percent": {"O": 95}}, {"branches": 1, "range_cm-1": [649, 659], "kinetic_energy_percent": {"O": 93}}], "zero_point_energy_meV_per_atom": 65.7, "vibrational_free_energy_meV_per_atom": {"50 K": 66, "100 K": 64, "200 K": 56, "298 K": 41, "600 K": -43, "1000 K": -210}, "vibrational_entropy_J_per_K_mol_atoms": {"50 K": 1.0, "100 K": 4.1, "200 K": 11.7, "298 K": 18.6, "600 K": 33.6, "1000 K": 45.8}, "isochoric_heat_capacity_J_per_K_mol_atoms": {"50 K": 2.4, "100 K": 7.2, "200 K": 15.1, "298 K": 19.2, "600 K": 23.2, "1000 K": 24.3}, "isochoric_specific_heat_at_298_K_J_per_g_K": 0.41, "mean_on_site_force_constant_N_per_m": {"Mg": 147, "In": 268, "Sn": 426, "O": 203}, "rms_displacement_along_one_axis_at_298_K_Å": {"Mg": 0.073, "In": 0.064, "Sn": 0.058, "O": 0.073}, "rms_displacement_along_one_axis_at_0_K_Å": {"Mg": 0.05, "In": 0.032, "Sn": 0.03, "O": 0.053}, "rms_displacement_by_axis_at_298_K_Å": {"Mg": {"c": 0.077, "perpendicular to c": 0.071}, "In": {"c": 0.068, "perpendicular to c": 0.061}, "Sn": {"c": 0.06, "perpendicular to c": 0.056}, "O": {"c": 0.077, "perpendicular to c": 0.071}}}, "structure": {"cell": {"a": 5.382, "c": 14.298}, "sites": [["Mg", "3a", 0, 0, 0], ["In", "3a", 0, 0, 0.2148], ["In", "3a", 0, 0, 0.7151], ["Sn", "3a", 0, 0, 0.5041], ["O", "9b", 0.0169, 0.7134, 0.6021], ["O", "9b", 0.0214, 0.3772, 0.7702]], "relaxed_in": "r²SCAN", "starting_structure": "a calculated one from the Alexandria database"}, "ground_state": {"method": "r²SCAN", "program": "dft", "energy_above_hull_meV_per_atom": 19, "magnetic_order": "none"}, "notes_on_the_results": {"notes": ["The zone's boundary is listed only where a wave doubles the cell. The softest mode there has 51% of its kinetic energy on In, 37% on Sn and 12% on O."]}, "run_times": {"this_property": ["r²SCAN single point, 93 runs: from 12 s (10 atoms, 128 k-points) to 29 s (20 atoms, 64 k-points) on 4 vCPUs (AMD EPYC), summing to 34 min.", "r²SCAN DFPT permittivity and Born charges with their ground state (10 atoms, 5×5×5 k-mesh, further k-points of its own for the field's response): 10 s on 16 vCPUs (AMD EPYC).", "phonopy, phonon spectrum and thermal properties from given force constants (10 atoms): 4 s on 4 vCPUs (Intel Xeon).", "phonopy, phonon density of states from given force constants (10 atoms): 3 s on 4 vCPUs (Intel Xeon).", "phonopy, phonon dispersion from given force constants (10 atoms): 2 s on 4 vCPUs (AMD EPYC).", "Together these used 2.3 vCPU-hours."]}}